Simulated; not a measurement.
{"formula": "Ba2LuBiO6", "space_group": "Fm-3m", "property": "effective masses", "method": {"name": "r²SCAN without spin–orbit coupling or phonons, as the bare bands' conductivity masses, averaged over each edge's carriers at 300 K", "program": "The DFT code and BoltzTraP2 26.3.1", "known_error": "In our tests against HSE06 with spin–orbit coupling, r²SCAN's mean masses were 8% off for the electrons of 12 semiconductors and 13% off for the holes of nine, which were mostly too light."}, "notes": ["The distance to the next band is the least at one k-point, among the states within 0.1 eV of the edge.", "Spin–orbit coupling on its heavy atoms can change the masses markedly.", "r²SCAN puts lutetium's filled 4f level too high, so it may form the valence top here or mix into it, where a real crystal's doesn't.", "The remaining notes are on the crystal's structure and ground state.", "The gap in r²SCAN is typically 20 to 30% too narrow, by our tests.", "With spin–orbit coupling a gap in r²SCAN is usually too narrow, so it needn't be nearer the real one than the gap without."], "values": {"electron_mass_mₑ": 0.34, "electron_density_of_states_mass_mₑ": 0.33, "effective_density_of_conduction_states_at_300_K_per_cm3": 4.7e+18, "conduction_bottom_at": "Γ", "distance_to_the_next_conduction_band_eV": 2.82, "hole_mass_mₑ": 1.2, "hole_density_of_states_mass_mₑ": 11, "effective_density_of_valence_states_at_300_K_per_cm3": 9e+20, "valence_top_at": "L", "distance_to_the_next_valence_band_eV": 0.0}, "structure": {"cell": {"a": 8.532}, "sites": [["Ba", "8c", 0.25, 0.25, 0.25], ["Lu", "4a", 0, 0, 0], ["Bi", "4b", 0.5, 0.5, 0.5], ["O", "24e", 0.2547, 0, 0]], "relaxed_in": "r²SCAN", "starting_structure": "a calculated one from the Alexandria database"}, "ground_state": {"method": "r²SCAN", "program": "dft", "energy_above_hull_meV_per_atom": 0, "magnetic_order": "none"}, "notes_on_the_results": {"notes": ["Two bands meet at the valence top, to within 5 meV."]}, "run_times": {"this_property": ["r²SCAN single point with band energies, 3 runs (10 atoms, 4×4×4 k-mesh): from 7 s (bands at 1 k-point) to 30 s (bands at 123 k-points) on 4 vCPUs (Intel Xeon), summing to 47 s.", "r²SCAN single point with band energies, 4 runs (10 atoms, 4×4×4 k-mesh): from 9 s (bands at 248 k-points) to 24 s (bands at 320 k-points) on 16 vCPUs (Intel Xeon), summing to 58 s.", "BoltzTraP2, band interpolation and Boltzmann transport (10 atoms, 7 bands, 539 irreducible k-points): 19 s on 4 vCPUs (Intel Xeon).", "Together these used 20 vCPU-minutes."]}}